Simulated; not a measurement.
{"formula": "InP", "space_group": "F-43m", "property": "a dopant's or impurity's charge states, levels and formation energy", "of": {"defect": "interstitial K"}, "series": ["Guests between the atoms in InP (F-43m)", "K between the atoms in different crystals"], "results": {"r²SCAN+rVV10": {"method": {"name": "r²SCAN+rVV10 supercell at one k-point, searched from several starting structures in PBEsol, corrected for its size, and set against HSE06's band edges, with the energies of the states that are stable or nearly so from a larger supercell of 128 atoms at four k-points", "program": "VASP 6.6.1 for the supercells and the alignment of the band edges, and our DFT code for the host's permittivities, gap in HSE06 and competing phases, with our own scripts for the search, the relaxations and the size correction", "known_error": "As it's run here, against 10 measured levels of interstitials (all in Si or Ge), this method was 0.08 eV off on average, or 7% of the gap (18% at worst), where guessing mid-gap is 27% off. Any that it didn't find in the gap (2) count as at its edge. That passed our mark. The tests of the method as it's run here weren't blind: the calculation, and our rules for which values count, were refined after results on those cases had been seen, though nothing was fitted to them. Formation energies were checked only for 8 interstitial 3d metals in Si, and were 0.43 eV (16%) from measured ones on average, and mostly too low.", "formation_energies": "They are VASP's, all lowered by 0.01 eV, which is our DFT code's difference from it on single points at a charge of +1, each with its own elements. That is because VASP's PAW files here are lighter."}, "values": {"host_band_gap_in_HSE06_eV": 1.42, "stable_charges": [1, 0], "transition_levels": [{"charges": "+1/0", "rests_on": "a hydrogen-like model with r²SCAN's band mass", "above_valence_band_eV": 1.41, "below_conduction_band_eV": 0.01, "kind": "shallow donor"}], "formation_energy_with_fermi_level_at_valence_band_top_eV": {"+1": 1.52, "0": 2.93}, "formation_energy_with_fermi_level_in_mid_gap_eV": 2.23, "growth_for_these_energies": {"favours_the_defect": "most", "chemical_potentials_from_elements_at_0_K_eV": {"K": -0.86}, "in_equilibrium_with": ["solid KInP from Alexandria"]}}, "bader_charges": {"method": "Bader's partition of r²SCAN+rVV10's density in our DFT code, on VASP's structures and spins, in units of e. They are usually much smaller than formal charges.", "by_the_cell's_charge": {"+1": {"guest": 0.64, "nearest_neighbours": [{"element": "In", "count": 4, "mean_charge": 0.92, "in_the_perfect_crystal": 0.97}, {"element": "P", "count": 6, "mean_charge": -1.0, "in_the_perfect_crystal": -0.97}]}}}, "second_code": {"method": "Our DFT code repeated the stable states in r²SCAN+rVV10 as single points on VASP's structures and spins, with its own PAW files and its own energies of the elements. It then searched each for a lower electronic state, with the spin free and the atoms held. The structures, the band edges, any change in a larger supercell and any hydrogen-like estimate are taken from the first calculation, so those aren't checked.", "formation_energy_from_the_elements_in_mid_gap": {"VASP_eV": 1.39, "dft_eV": 1.38, "difference_as_percent": -0.8}, "search_by_charge": {"+1": "It found no state more than 0.05 eV lower."}}}, "HSE06": {"method": {"name": "HSE06 supercell at one k-point, with the atoms relaxed from where r²SCAN+rVV10 left them after a search in PBEsol, and corrected for its size, with r²SCAN+rVV10's changes of energy in a larger supercell of 128 atoms at four k-points", "program": "Our DFT code, after the semilocal runs in VASP 6.6.1, with our own scripts for the search, the relaxations and the size correction", "known_error": "As it's run here, against 9 measured levels of interstitials (all in Si or Ge), this method was 0.13 eV off on average, or 12% of the gap (28% at worst), where guessing mid-gap is 26% off. Any that it didn't find in the gap (2) count as at its edge. That missed our pass mark, since it lacked over a fifth of the levels. It gave no value for 1 more. The tests of the method as it's run here weren't blind: the calculation, and our rules for which values count, were refined after results on those cases had been seen, though nothing was fitted to them."}, "values": {"host_band_gap_eV": 1.42, "stable_charges": [1, 0], "transition_levels": [{"charges": "+1/0", "rests_on": "a hydrogen-like model with r²SCAN's band mass", "above_valence_band_eV": 1.42, "below_conduction_band_eV": 0.0, "kind": "shallow donor"}]}}, "DD-RSH-CAM": {"method": {"name": "DD-RSH-CAM supercell at one k-point, with the atoms relaxed from where r²SCAN+rVV10 left them after a search in PBEsol, and corrected for its size, with r²SCAN+rVV10's changes of energy in a larger supercell of 128 atoms at four k-points", "program": "Our DFT code, after the semilocal runs in VASP 6.6.1, with our own scripts for the search, the relaxations and the size correction", "known_error": "As it's run here, against 9 measured levels of interstitials (all in Si or Ge), this method was 0.23 eV off on average, or 20% of the gap (54% at worst), and mostly too high, where guessing mid-gap is 26% off. Any that it didn't find in the gap (2) count as at its edge. That missed our pass mark, since it lacked over a fifth of the levels. It gave no value for 1 more. The tests of the method as it's run here weren't blind: the calculation, and our rules for which values count, were refined after results on those cases had been seen, though nothing was fitted to them."}, "values": {"host_band_gap_eV": 1.45, "stable_charges": [1, 0], "transition_levels": [{"charges": "+1/0", "rests_on": "a hydrogen-like model with r²SCAN's band mass", "above_valence_band_eV": 1.45, "below_conduction_band_eV": 0.0, "kind": "shallow donor"}]}}}, "agreement": "The functionals r²SCAN+rVV10, HSE06 and DD-RSH-CAM agree that this defect can turn positive (a donor level), and that it is stable at a charge of +1 and 0. A level counts here however deep it is, and needn't dope the crystal. The one level that can be compared is (+1/0): r²SCAN+rVV10, HSE06 and DD-RSH-CAM make it shallow by the same hydrogen-like model, and differ by 1% of the gap. These results aren't independent: the hybrids start from r²SCAN+rVV10's structures and spins, or from each other's, and try no other charge, and r²SCAN+rVV10 takes HSE06's band edges.", "formation_energy_from_the_elements_in_mid_gap": {"about": "The guest comes from its element at 0 K, and any atom that it replaces returns to its own, so no compound limits their chemical potentials. The Fermi level is in the middle of HSE06's gap, and each method has its own lowest charge there. The elements have r²SCAN's structures and magnetic orders in each method, but for weak moments and moves worth under 0.05 eV, and any change that r²SCAN found in a larger supercell is added in each. Unless it's noted otherwise, the r²SCAN and rev-vdW-DF2 values are VASP's, shifted by our DFT code's difference from it on single points in r²SCAN. The HSE06 value comes from the same code and supercells as its levels, with no dispersion forces. The rev-vdW-DF2 value comes from single points in VASP on r²SCAN's structures and spins, at each charge within 0.5 eV of the lowest in r²SCAN. HSE06's and rev-vdW-DF2's formation energies haven't been checked against measurements.", "r²SCAN+rVV10": {"program": "VASP, shifted towards our DFT code", "charge": 1, "energy_eV": 1.38}, "HSE06": {"program": "our DFT code", "charge": 1, "energy_eV": 1.79, "by_charge_with_fermi_level_at_valence_band_top_eV": {"+1": 1.08}}, "rev-vdW-DF2": {"program": "VASP, shifted towards our DFT code", "charge": 1, "energy_eV": 1.43}, "agreement": {"on_the_sign": "they agree", "spread_eV": 0.41, "spread_as_percent_of_the_mean_size": 27}}, "explaining_quantities": {"about": "These are for the first supercell, and the charges that came out stable, except those whose energy is only an estimate. Each functional relaxes from the last one's structure, and stops once it's predicted to gain under 8 meV more (16 in r²SCAN, after its first step), so distances may be a few hundredths of an Å off its own minimum, or still the last one's. One k-point can split bonds that should be equal, by as much as 6% for a soft centre in a narrow gap, and so a splitting of that size doesn't show a real distortion. A guest's move off its site may be false too. Orbitals are Kohn–Sham ones at the supercell's one k-point, which misses the band edges, and count from that functional's own valence-band top with no correction for the cell's charge, so they aren't transition levels. The nearest atoms needn't all be bonded.", "host_band_edges_on_r²SCAN+rVV10's_structure_with_the_mean_potentials_aligned": {"r²SCAN+rVV10": {"valence_band_top_eV": 0.0, "conduction_band_bottom_eV": 1.06}, "HSE06": {"valence_band_top_eV": -0.24, "conduction_band_bottom_eV": 1.18}}, "host_static_permittivity_in_r²SCAN_principal_values": [12.5, 12.5, 12.5], "r²SCAN+rVV10": {"moments_and_shares": "within VASP's atomic spheres", "by_charge": {"+1": {"nearest_atoms_Å": {"In": [2.82, 2.82, 2.82, 2.83], "P": [2.96, 2.97, 2.97, 2.97, 2.97, 2.99]}, "largest_move_of_a_host_atom_Å": 0.29, "the_cell's_moment_μB": 0, "highest_filled_orbital": {"eV": -0.11, "percent_on_the_guest": 0}, "lowest_empty_orbital": {"eV": 2.03, "percent_on_the_guest": 0}}}}, "HSE06": {"moments_and_shares": "Hirshfeld's and Voronoi's, in our DFT code", "by_charge": {"+1": {"nearest_atoms_Å": {"In": [2.83, 2.83, 2.83, 2.83], "P": [2.95, 2.95, 2.96, 2.95, 2.96, 2.97]}, "largest_move_of_a_host_atom_Å": 0.29, "the_cell's_moment_μB": 0, "highest_filled_orbital": {"eV": -0.17, "percent_on_the_guest": 0}, "lowest_empty_orbital": {"eV": 2.46, "percent_on_the_guest": 1}}}}, "DD-RSH-CAM": {"moments_and_shares": "Hirshfeld's and Voronoi's, in our DFT code", "by_charge": {"+1": {"nearest_atoms_Å": {"In": [2.83, 2.83, 2.84, 2.84], "P": [2.94, 2.95, 2.95, 2.95, 2.95, 2.96]}, "largest_move_of_a_host_atom_Å": 0.3, "the_cell's_moment_μB": 0, "highest_filled_orbital": {"eV": -0.16, "percent_on_the_guest": 0}, "lowest_empty_orbital": {"eV": 2.55, "percent_on_the_guest": 1}}}}}, "structure": {"host": {"relaxed_in": "r²SCAN+rVV10", "relaxed_by": "our DFT code", "cell": {"a": 5.886}, "sites": [["In", "4a", 0, 0, 0], ["P", "4c", 0.25, 0.25, 0.25]], "starting_structure": "a measured one from the Crystallography Open Database"}, "defect_in_r²SCAN+rVV10": {"supercell_vectors_Å": [[-8.829, 0.0, 8.829], [0.0, 8.829, 8.829], [-8.829, 8.829, 0.0]], "the_16_nearest_atoms_from_the_guest_by_charge_Å": {"+1": [["In", -1.63, -1.63, 1.63], ["In", 1.62, -1.64, -1.63], ["In", 1.63, 1.63, 1.63], ["In", -1.63, 1.63, -1.64], ["P", 0.0, 2.96, 0.0], ["P", -2.97, -0.02, 0.0], ["P", 0.0, -0.02, -2.97], ["P", 2.97, -0.02, 0.0], ["P", 0.0, -0.02, 2.97], ["P", 0.0, -2.99, 0.0], ["In", 1.48, 4.41, -1.48], ["In", -1.48, 4.41, 1.48], ["In", -4.42, 1.46, 1.48], ["In", 4.43, 1.46, -1.48], ["In", 1.48, 1.46, -4.42], ["In", 4.42, -1.5, 1.48]]}}}, "notes": {"on all the methods": ["Charges from +1 to −1 were calculated, in a supercell of 54 atoms whose images lie 12.5 Å apart. There, at one mean-value k-point, away from Γ, VASP relaxed 20 defect structures with PBEsol, and then, with r²SCAN+rVV10, the best at each charge that the defect held. A relaxation stops, often at its first step in the second functional, once it is predicted to gain under 4 meV more in the first or 8 meV in the second (16 after its first step), and that gain is counted. One that runs out of steps may have up to 50 meV left. The size correction (after Kumagai and Oba) uses a static permittivity of 12.5. Of the structures in PBEsol, 12 began from random places, at a charge of +1. Where PBEsol left other forms near the best there, the lowest few were relaxed in r²SCAN+rVV10 too. That stage found no clearly lower state that is counted.", "Only its likeliest places and some random ones were calculated, so a lower one may have been missed.", "A guest that takes a host atom's site, and leaves that atom between the others, can count as this defect too, but the search often misses such forms. The values aren't compared with those of the two as separate defects, which may cost less.", "Only the nearest neighbours are listed, so longer bonds may be left out.", "Every value leaves out spin–orbit coupling, which in r²SCAN+rVV10 narrows the host's gap by 0.03 eV (3%).", "The host was relaxed with its symmetry kept. On a coarser k-mesh that both codes took, VASP's gap with the supercell's PAW files differs from our DFT code's in HSE06 by −0.004 eV (−0.2%), and in DD-RSH-CAM by −0.016 eV (−1.1%).", "DD-RSH-CAM's share of exact exchange comes from the electronic permittivity in r²SCAN, and wasn't made self-consistent. Fitted to the screening in the random-phase approximation on r²SCAN's bands, its inverse range is 1.20 Å⁻¹.", "The search can still miss a lower structure. In 91 settled defects of a random sample, twelve further random starting structures at each charge that they held lowered the least energy at some Fermi level by over 0.1 eV in 11, in r²SCAN's first supercell. The median of those falls was 0.4 eV (17% of the gap), and the largest 1.9 eV. Counting unstable charges too, 27 of 424 states fell by over 0.1 eV. This record's values include no such further random structures.", "To scale any error here, 0.1 eV is 7.1% of this crystal's gap in HSE06. The tests and other runs of ours that the methods' notes cite mostly used earlier builds of the programs."], "on r²SCAN+rVV10": ["Aligned by the mean electrostatic potential, HSE06's valence-band top lies 0.24 eV below r²SCAN+rVV10's, and its conduction-band bottom 0.12 eV above r²SCAN+rVV10's, whose gap is 1.06 eV with the supercell's settings. Unless it is said below, a deep level stays put while those edges move, so its depth changes by that edge's shift.", "With r²SCAN+rVV10, VASP also relaxed the states that are stable or nearly so in a larger supercell, of 128 atoms whose images lie 16.6 Å apart, and corrected them likewise. That changed their energies by −0.09 eV at +1. In that cell they and the perfect crystal were last relaxed with four k-points in place of one, which by itself changed their energies by up to 0.01 eV. The results include those changes, while the structures are the first cell's. Any other charge takes the change of the nearest one that was repeated. Counting from the valence-band top, the first cell alone gave (+1/0) shallow, under 0.01 eV from the conduction-band bottom by a hydrogen-like model.", "The level (+1/0) is shallow: no deeper state of its electron was found by a search that began in PBEsol, and a hydrogen-like model with a calculated band mass of 0.097 free-electron masses binds it by under 0.01 eV.", "At a charge of +1, it has 4 In at 2.82 Å and 6 P at 2.96 to 2.99 Å.", "From its element at 0 K, whatever else that would form, it costs 0.86 eV less.", "With the Fermi level at the valence-band top, the formation energy is 6.31 eV at a charge of −1. By these runs that charge is never stable, and in a larger cell the defect may not keep it.", "The chemical potentials rest on energies at 0 K in r²SCAN+rVV10, by our DFT code, of the elements, the host and any competing phases, each relaxed within its symmetry and searched for lower magnetic states in small cells. Those phases were picked from lists of known and predicted crystals by earlier calculations and learned potentials' estimates, so one may have been missed. Unmeasured cells that seem to be only the host with a little of the guest weren't counted.", "The potentials depend on a compound of which our lists have no measured structure. If it isn't really so stable, the defect would usually cost less."], "on HSE06": ["Our DFT code then relaxed the perfect cell and three of the defect's structures in HSE06, on the same lattice but without dispersion forces. The perfect cell's atoms hardly moved. The valence-band top is the perfect cell's highest level, moved by HSE06's step from its k-point to the true top, and the gap of 1.4 eV is HSE06's by our DFT code.", "At each structure's end our DFT code searched for a lower electronic state, with the net spin free. The atoms were held in that search, so it can miss a state that is lower only once they have moved. For the states that count it found none more than 0.03 eV lower.", "With r²SCAN+rVV10, VASP also relaxed the states that are stable or nearly so in a larger supercell, of 128 atoms whose images lie 16.6 Å apart, and corrected them likewise. That changed their energies by −0.09 eV at +1. In that cell they and the perfect crystal were last relaxed with four k-points in place of one, which by itself changed their energies by up to 0.01 eV. HSE06 wasn't run in that cell, and its energies at those charges are given the same changes. Any other charge takes the change of the nearest one that was repeated.", "As the Fermi level rises through the gap, the defect's charge goes from +1 to 0. (+1/0) is shallow: no deeper state of its electron was found, and a hydrogen-like model with a calculated band mass of 0.097 free-electron masses binds it by under 0.01 eV. No negative state was found to be stable in the gap.", "Counting from the valence-band top, the study from r²SCAN+rVV10's energies, in the same gap, has (+1/0) shallow, under 0.01 eV from the conduction-band bottom by a hydrogen-like model.", "At a charge of +1, it has 4 In at 2.83 Å and 6 P at 2.96 Å.", "The defect's own relaxation in HSE06 gained 0.01 eV at +1, 0.01 eV at 0 and 0.01 eV at −1.", "A shallow level's depth isn't the hybrid's own, since the model takes the mass and permittivity that the study in r²SCAN used."], "on DD-RSH-CAM": ["Our DFT code then relaxed the perfect cell and three of the defect's structures in DD-RSH-CAM, on the same lattice but without dispersion forces. The perfect cell's atoms hardly moved. The valence-band top is the perfect cell's highest level, moved by DD-RSH-CAM's step from its k-point to the true top, and the gap of 1.5 eV is DD-RSH-CAM's by our DFT code. DD-RSH-CAM's share of exact exchange falls from 100% at short range to 10% at long range, which is the inverse of the crystal's electronic permittivity, and is half way between at 0.4 Å.", "At each structure's end our DFT code searched for a lower electronic state, with the net spin free. The atoms were held in that search, so it can miss a state that is lower only once they have moved. For the states that count it found none more than 0.03 eV lower.", "With r²SCAN+rVV10, VASP also relaxed the states that are stable or nearly so in a larger supercell, of 128 atoms whose images lie 16.6 Å apart, and corrected them likewise. That changed their energies by −0.09 eV at +1. In that cell they and the perfect crystal were last relaxed with four k-points in place of one, which by itself changed their energies by up to 0.01 eV. DD-RSH-CAM wasn't run in that cell, and its energies at those charges are given the same changes. Any other charge takes the change of the nearest one that was repeated.", "As the Fermi level rises through the gap, the defect's charge goes from +1 to 0. (+1/0) is shallow: no deeper state of its electron was found, and a hydrogen-like model with a calculated band mass of 0.097 free-electron masses binds it by under 0.01 eV. No negative state was found to be stable in the gap.", "Counting from the valence-band top, the study from r²SCAN+rVV10's energies, in HSE06's gap of 1.4 eV, has (+1/0) shallow, under 0.01 eV from the conduction-band bottom by a hydrogen-like model.", "At a charge of +1, it has 4 In at 2.84 Å and 6 P at 2.95 Å.", "The defect's own relaxation in DD-RSH-CAM gained 0.01 eV at +1, 0.01 eV at 0 and 0.01 eV at −1.", "A shallow level's depth isn't the hybrid's own, since the model takes the mass and permittivity that the study in r²SCAN used."]}, "run_times": ["HSE06 single point, with a search for lower states, in our DFT code (54 atoms): 141 s on 8 vCPUs (AMD EPYC).", "HSE06 relaxation, with a search for lower states, in our DFT code (54 atoms): 51 s on 8 vCPUs (AMD EPYC).", "HSE06 band edges of the host in our DFT code (2 atoms): 5 s on 16 vCPUs (AMD EPYC).", "HSE06 relaxation, with a search for lower states, in our DFT code, 3 runs (55 atoms): 12 to 26 s each on one H200.", "DD-RSH-CAM single point, with a search for lower states, in our DFT code (54 atoms): 185 s on 8 vCPUs (AMD EPYC).", "DD-RSH-CAM relaxation, with a search for lower states, in our DFT code (54 atoms): 76 s on 8 vCPUs (AMD EPYC).", "DD-RSH-CAM band edges of the host in our DFT code (2 atoms): 6 s on 16 vCPUs (AMD EPYC).", "DD-RSH-CAM relaxation, with a search for lower states, in our DFT code, 3 runs (55 atoms): 24 to 52 s each on one H200.", "HSE06 single point of a reference in our DFT code (1 atoms): 9 s on 8 vCPUs (AMD EPYC).", "r²SCAN+rVV10 single point, with a search for lower states, in our DFT code, 2 runs (54 to 55 atoms): 41 to 44 s each on 8 vCPUs (AMD EPYC, Intel Xeon).", "r²SCAN+rVV10 single point of a reference in our DFT code (1 atoms): 3 s on 8 vCPUs (Intel Xeon)."]}